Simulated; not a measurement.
{"formula": "CsCuScTe3", "space_group": "P2_1/m", "property": "band gap", "method": {"name": "HSE06, without phonons or spin–orbit coupling, but for the values that name the coupling", "program": "dft", "known_error": "In our tests HSE06 closed several narrow gaps, of up to 0.3 eV, and an optical one of 0.75 eV. A zero can also be false where the real crystal has a lower symmetry."}, "notes": ["The calculation keeps the crystal's symmetry, so it could miss a gap that needs orbitals or charges to order, or atoms to pair."], "structure": {"cell": {"a": 10.261, "b": 4.082, "c": 10.623, "beta": 116.99}, "sites": [["Cs", "2e", 0.2214, 0.25, 0.2473], ["Cu", "2e", 0.0774, 0.25, 0.5928], ["Sc", "2e", 0.6757, 0.25, 0.146], ["Te", "2e", 0.1245, 0.25, 0.8543], ["Te", "2e", 0.5212, 0.25, 0.8392], ["Te", "2e", 0.7936, 0.25, 0.455]], "relaxed_in": "r²SCAN+rVV10", "starting_structure": "a calculated one from the Alexandria database"}, "values": {"band_gap_eV": 0.0, "band_gap_with_spin_orbit_eV": 0.0}, "ground_state": {"method": "r²SCAN+rVV10", "program": "dft", "energy_above_hull_meV_per_atom": 17, "band_gap_eV": 0.0, "band_gap_with_spin_orbit_eV": 0.0, "magnetic_order": "none"}, "notes_on_the_results": {"notes": ["When HSE06 is made self-consistent with spin–orbit coupling, there is still no gap."]}, "run_times": {"this_property": ["HSE06 single point with band energies (12 atoms, 48 k-points, bands at 7 k-points): 43 s on 32 vCPUs (Intel Xeon).", "HSE06 single point (12 atoms, 48 k-points): 35 s on 32 vCPUs (Intel Xeon).", "r²SCAN+SOC single point with band energies (12 atoms, 72 k-points, with a search for the band edges over many further k-points): 44 s on 16 vCPUs (Intel Xeon).", "HSE06+SOC single point (12 atoms, 48 k-points): 4.9 min on 32 vCPUs (Intel Xeon).", "r²SCAN single point (12 atoms, 32 k-points): 15 s on 4 vCPUs (Intel Xeon).", "r²SCAN single point (12 atoms, 240 k-points): 12 s on 16 vCPUs (AMD EPYC).", "r²SCAN single point with band energies (12 atoms, 120 k-points, bands at 154 k-points): 15 s on 16 vCPUs (AMD EPYC).", "Together these used 3.7 vCPU-hours."]}}